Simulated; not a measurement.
{"formula": "ZrF4", "space_group": "Ccce", "property": "relaxed structure and formation energy", "method": {"name": "r²SCAN+rVV10", "program": "dft", "known_error": "On layered crystals in our tests, it missed measured formation enthalpies by 0.08 eV per atom and volumes by 1.9% on average; but in 131 F-rich crystals, r²SCAN+rVV10, mostly without a U, made every volume smaller than the measured one, by 6% on average. Its competing phases and elements may have used any of our builds. Put on one zero, their energies agreed within 0.13 meV per atom in nine of ten, but about one magnetic run in fifty ended in another state."}, "notes": ["A learned potential took the relaxation's first steps, and DFT finished it. No distortion of lower symmetry was looked for, except any that an order of spins or orbitals brings, so the crystal may be unstable against one.", "The hull is built from a list of measured and predicted phases of these elements, in the same method. Most of those were relaxed by a learned potential and then loosely by DFT, which in a few left the potential's cell as it was.", "In our tests the cohesive energies of 22 transition metals missed by 0.4 eV per atom on average, and a compound carries its elements' errors in proportion.", "The gap of a halide in r²SCAN+rVV10 is typically 25 to 35% too narrow, by our tests."], "caution": "Some of these results are doubtful; see the notes after them.", "structure": {"origin_choice": 2, "cell": {"a": 4.972, "b": 9.733, "c": 4.953}, "sites": [["Zr", "4a", 0, 0.25, 0.25], ["F", "16i", 0.1815, 0.1382, 0.5659]], "relaxed_in": "r²SCAN+rVV10", "before_relaxation": {"source": "a calculated one from the Open Quantum Materials Database", "space_group": "P2/c", "cell": {"a": 4.8, "b": 4.95, "c": 4.94, "beta": 105.61}, "sites": [["Zr", "2e", 0, 0.249, 0.25], ["F", "4g", 0.2371, 0.431, 0.6264], ["F", "4g", 0.2389, 0.0718, 0.9959]]}}, "values": {"formation_energy_eV_per_atom": -4.009, "energy_above_hull_meV_per_atom": 78, "cohesive_energy_eV_per_atom": 5.91, "band_gap_eV": 6.26, "gap_is_direct": true, "least_direct_gap_eV": 6.26, "density_g_per_cm3": 4.63, "volume_Å3_per_atom": 11.98, "magnetic_order": "none", "dimensions_of_bonding": 2, "is_polar": false, "nearest_neighbours_Å": {"Zr–F": 2.11}, "neighbours": {"Zr": "8 F (4 at 2.11 and 4 at 2.13 Å)", "F": "2 Zr at 2.11 and 2.13 Å (112° apart)"}, "shortest_distances_of_other_pairs_Å": {"Zr–Zr": 3.51}, "lowest_mixture_of_other_formulas": [{"formula": "ZrF3", "space_group": "Cmmm", "share_of_atoms": 0.8, "formation_energy_eV_per_atom": -3.584, "structure_is_by_analogy": true}, {"formula": "F2", "space_group": "Cmce", "share_of_atoms": 0.2, "formation_energy_eV_per_atom": -0.092, "structure_is_from": "the Materials Project"}], "energy_above_that_mixture_meV_per_atom": -1124}, "measured": ["Measured on ZrF4 (C2/c): cohesive energy 5.85 eV per atom (heats of formation).", "Measured on ZrF4 (C2/c): density 4.6 g/cm³ (289 K).", "Measured on ZrF4 (monoclinic, C2/c): density 4.54 g/cm³.", "Measured on ZrF4 (β, monoclinic, C2/c): formation enthalpy -456.8 kcal/mol (single crystal, 298.15 K).", "Measured on ZrF4 (C2/c): formation enthalpy -445 kcal/mol (single crystal, 298 K).", "Measured on ZrF4 (monoclinic, C2/c): formation enthalpy -1911.3 kJ/mol, or -3.9619 eV/atom (298 K).", "Measured on ZrF4 (P42/m): volume 12.04 Å³/atom (293 K, diffraction)."], "notes_on_the_results": {"notes": ["The crystal's relaxation moved far from the starting structure.", "The crystal's relaxation began in space group P2/c with 10 atoms in the primitive cell, and ended within 0.03 Å of the higher symmetry of space group Ccce.", "Through its 8 F, Zr shares edges with 4 Zr.", "The strongest bonds, judged by their lengths, form layers, and the shortest contact between those is F–F at 2.78 Å.", "The formation energy is relative to ω-Zr (lower in r²SCAN+rVV10 than its usual form) and F₂ molecules.", "The crystal lies 78 meV per atom above another structure of this formula, a measured one (COD 2019609) in space group P2_1/c. That structure has a formation energy of −4.088 eV per atom and 11.9 Å³ per atom, and is listed with 20 atoms in its primitive cell. On its own mesh of k-points, that structure's gap is 6.3 eV in r²SCAN+rVV10.", "No moments survive from a start with parallel spins.", "The band gap is direct, at a point near k = (0, 0.55, 0). The valence bands are as high at the zone-boundary point k = (0, 1, 0), to within 0.01 eV. Here k is in the reciprocal axes of the conventional cell."]}, "run_times": {"relaxation_and_ground_state": ["The learned potential PET-MAD, first guess at the structure, which DFT may not use (10 atoms): 11 s on 4 vCPUs (AMD EPYC).", "r²SCAN+rVV10 single point (10 atoms, 80 k-points, spin-polarised): 14 s on 4 vCPUs (Intel Xeon).", "r²SCAN+rVV10 relaxation, 2 runs (10 atoms): 6 s (80 k-points, 11 steps) and 10 s (300 k-points, 2 steps) on 16 vCPUs.", "r²SCAN+rVV10 relaxation (10 atoms, 72 k-points, 3 steps): 12 s on 4 vCPUs (Intel Xeon).", "r²SCAN+rVV10 single point with band energies (10 atoms, 72 k-points, bands at 181 k-points): 10 s on 16 vCPUs (Intel Xeon).", "r²SCAN+rVV10 single point with band energies (10 atoms, 72 k-points, bands at 36 k-points): 12 s on 4 vCPUs (Intel Xeon).", "Together these used 10 vCPU-minutes."]}}